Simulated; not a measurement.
{"formula": "Ta2Mn2Ir2GaAl", "space_group": "P-4m2", "property": "band gap under pressure", "method": {"name": "r²SCAN, from cells of slightly less and more volume with the shape and atoms relaxed, at 0 K", "program": "dft", "known_error": "In our tests of r²SCAN on nine mostly stiff crystals without moments, the gap's dE/d ln V was on average 1.0 eV from the measured one and its dE/dP 7 meV per GPa, though a soft crystal's error per GPa can be many times that."}, "notes": ["The slopes leave out spin–orbit coupling, which can change them.", "The remaining notes are on the crystal's structure and ground state.", "In an intermetallic compound, boride, carbide or silicide of a transition metal, the gap in r²SCAN can be too wide as well as too narrow."], "structure": {"cell": {"a": 4.3, "c": 6.083}, "sites": [["Ta", "1a", 0, 0, 0], ["Ta", "1c", 0.5, 0.5, 0.5], ["Mn", "2g", 0, 0.5, 0.25], ["Ir", "2g", 0, 0.5, 0.7473], ["Ga", "1b", 0.5, 0.5, 0], ["Al", "1d", 0, 0, 0.5]], "relaxed_in": "r²SCAN", "starting_structure": "a calculated one from the Open Quantum Materials Database"}, "values": {"gap_slope_with_pressure_meV_per_GPa": -7.7, "gap_slope_with_log_volume_eV": 1.96, "least_direct_gap_slope_with_log_volume_eV": 1.76, "hydrostatic_bulk_modulus_GPa": 254}, "ground_state": {"method": "r²SCAN", "program": "dft", "energy_above_hull_meV_per_atom": 55, "band_gap_eV": 0.2, "band_gap_with_spin_orbit_eV": 0.2, "magnetic_order": "none"}, "notes_on_the_results": {"notes": ["With 1% less and more volume (steps of 0.01 in ln V), and the shape and atoms relaxed, the pressure changes by +2.59 and −2.48 GPa, which is a bulk modulus of 254 GPa. Each 1% of volume changes a by 0.33% and c by 0.34%.", "The r²SCAN gap changes by −20 meV when squeezed and by +19 meV when stretched, so dE/d ln V is 1.96 eV and dE/dP is −7.7 meV per GPa.", "The least direct gap changes by −18 meV when squeezed and by +17 meV when stretched, so its dE/d ln V is 1.76 eV and its dE/dP is −6.9 meV per GPa."]}, "run_times": {"this_property": ["r²SCAN relaxation in a fixed cell, 5 runs (8 atoms, 360 k-points): from 14 s (1 step) to 20 s (2 steps) on 4 vCPUs (AMD EPYC), summing to 82 s.", "r²SCAN single point with band energies, 2 runs (8 atoms, 245 k-points, bands at 123 k-points): 21 s each on 4 vCPUs (AMD EPYC).", "Together these used 8.3 vCPU-minutes."]}}